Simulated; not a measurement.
{"formula": "Ba6Pt2HI3", "space_group": "C2/m", "property": "electric field gradients and quadrupole couplings", "method": {"name": "r²SCAN+rVV10", "program": "dft", "known_error": "In our tests on 74 crystals, 83 quadrupole couplings of various elements lay typically 10% from the measured ones, and within 25% four times in five, though small ones can be far off."}, "notes": ["The gradients are for atoms at rest. Vzz is the tensor's principal value of largest size. A coupling is the size of eQVzz/h, for the isotope's tabulated quadrupole moment Q (Stone, IAEA, INDC(NDS)-0833, 2021). A site's number counts its element's sites in the structure's order.", "Spin–orbit coupling is left out, which can move the gradients at and beside Pt and I. In our tests it moved some heavy elements' by next to nothing, and Bi's in Bi₂Se₃ by over half.", "Our tests had no ²H."], "caution": "Some of these results are doubtful; see the notes after them.", "structure": {"cell": {"a": 7.728, "b": 13.372, "c": 8.96, "beta": 106.68}, "sites": [["Ba", "4i", 0.2652, 0, 0.7992], ["Ba", "8j", 0.232, 0.1656, 0.1992], ["Pt", "4g", 0, 0.3335, 0], ["H", "2a", 0, 0, 0], ["I", "2d", 0, 0.5, 0.5], ["I", "4h", 0, 0.1685, 0.5]], "relaxed_in": "r²SCAN+rVV10", "starting_structure": "a calculated one from the Alexandria database"}, "values": {"sites": {"Ba1": {"Vzz_1e21_V_per_m2": 5.69, "asymmetry": 0.77, "isotope": "137Ba", "quadrupole_coupling_size_MHz": 32.5, "highest_NQR_line_MHz": 17.8}, "Ba2": {"Vzz_1e21_V_per_m2": 5.57, "asymmetry": 0.76, "isotope": "137Ba", "quadrupole_coupling_size_MHz": 31.8, "highest_NQR_line_MHz": 17.3}, "Pt": {"Vzz_1e21_V_per_m2": null}, "H": {"Vzz_1e21_V_per_m2": -0.03}, "I1": {"Vzz_1e21_V_per_m2": 7.19, "asymmetry": 0.43, "Vzz_axis": "at 42° to its shortest bond (to Ba)", "isotope": "127I", "quadrupole_coupling_size_MHz": 120, "highest_NQR_line_MHz": 34.7}, "I2": {"Vzz_1e21_V_per_m2": 7.14, "asymmetry": 0.21, "Vzz_axis": "at 43° to its shortest bond (to Ba)", "isotope": "127I", "quadrupole_coupling_size_MHz": 119, "highest_NQR_line_MHz": 35.3}}}, "ground_state": {"method": "r²SCAN+rVV10", "program": "dft", "energy_above_hull_meV_per_atom": 28, "magnetic_order": "none"}, "notes_on_the_results": {"notes": ["In 10²¹ V/m², Vzz comes out as −9.6 (asymmetry 0.04) at Pt. That isn't given as a value, since it's what is left of large parts that cancel, on which our codes have disagreed.", "By Löwdin's projections, I1's p orbital along the axis of Vzz holds 1.72 electrons, and the two across it 1.79 each on average; I2's p orbital along the axis of Vzz holds 1.72 electrons, and the two across it 1.79 each on average. These counts move charge from anions to cations, so they compare only between sites with like neighbours, and to about 0.03 electron. In our tests an imbalance of under 0.2 electron followed the gradient poorly.", "At Ba1, Ba2 and H, a coarser mesh of k-points may change the gradient by up to a quarter, or by 0.04 × 10²¹ V/m² where it is small.", "At H the asymmetry comes out as 0.15, and 2H's coupling and highest NQR line as 0.0022 and 0.0018 MHz. Only Vzz is given as a value, and it shows only that the gradient is near zero, since in a metal so small a one may be mostly the k-mesh's noise."]}, "run_times": {"this_property": ["r²SCAN+rVV10 single point with electric field gradients, 2 runs (12 atoms): 13 s (192 k-points) and 61 s (480 k-points) on 16 vCPUs.", "r²SCAN+rVV10 single point (12 atoms, 192 k-points): 38 s on 16 vCPUs (Intel Xeon).", "Together these used 30 vCPU-minutes."]}}